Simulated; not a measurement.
{"film": "amorphous In–Ga–Zn oxide (In:Ga:Zn = 3:1:1)", "defect": "one H in an oxygen vacancy", "method": "Plane-wave PAW DFT in VASP 6.6.1, with the potentials In_d, Ga_d_GW, Zn, O and H, at 450 eV, in a periodic amorphous cell of about 72 metal atoms, made self-consistent at the one k-point (¼, ¼, ¼). Each run begins with a rough one in PBEsol, which in a charged cell gives a BRMIX warning, as it starts from neutral atoms. Every run is a single point at a structure that r²SCAN relaxed in our DFT code, in a cell that a learned potential had quenched. A defect's structure is a minimum from a search about one site. It needn't be the lowest there, nor its charge the stable one. The cell has one defect for about 100 O, and a uniform background cancels any charge. Its O are matched to the perfect film's by the least movement, which also names any vacant site, and a distance from the defect is from the nearest of that site and its H. r²SCAN and LAK are meta-GGAs, and HSE06 is a screened hybrid. A quadrupole coupling, as NMR sees it, is C_Q = eQV_zz/h, where V_zz is the largest principal value in size of the electric field gradient at the nucleus, with the atoms at rest and no spin. η is that tensor's asymmetry, from 0 to 1, and near 1 the sign of C_Q means little. Q is 2.85783 for ²H, −25.58 for ¹⁷O, 772 for ¹¹⁵In, 107 for ⁷¹Ga and 122 for ⁶⁷Zn, in mb (Pyykkö, Mol. Phys. 116, 1328, 2018), the last good to 8%. The cores are frozen, so their polarisation is left out. The atoms described are any H, any hydroxyl's O, the nearest metal to any H on metal and, where electrons are trapped, the nearby metal or pair of metals whose spheres gain most s electrons in r²SCAN. Beside an H, those must also match the metals that hold the electrons in our DFT code. If that leaves no O or no metal, the most changed one is added, which is that within 4 Å whose 1s level the defect moves most, up or down. In, Ga and Zn count as bonded to O within 2.65, 2.35 and 2.5 Å, and to H within 2.45, 2.2 and 2.25, and H to O within 1.3.", "film's_making": "The film is modelled by 8 cubic, periodic and stoichiometric cells of 168 atoms, with no surface and no hydrogen of their own. A learned potential cooled each from a melt, at 10 K/ps from 1,900 to 700 K, at no pressure. r²SCAN relaxed the cells to zero pressure, though a cube keeps a shear stress of about 1 GPa, and aged them: it put a vacancy (neutral, and +2) or a proton at each O, or a hydride beside each metal atom, relaxed, undid that and relaxed again, and kept any form that was over 0.04 eV lower with no O–O or metal–metal bond. A wider search can still find lower ones. A sputtered or ALD film isn't made so, and its structure may differ.", "known_errors": "Against PySCF's r²SCAN with all electrons in 11 small molecules, the gradients at In, Ga and Zn were on average 10 to 12% too small with the usual potentials, and 2 to 4% with semicore ones, which free the next s and p shells. With either they were about 4% too small at O, and 3% too large at H. In four cells of amorphous InGaZnO₄, semicore potentials raised In's by 10%, Ga's by 9% and Zn's by 4%. No value here is corrected for that. In five defects' cells with the usual potentials, a cutoff of 600 eV or four k-points moved an element's in r²SCAN by under 1% on average. No larger cell was tried, and no second code has repeated a film.", "lab_check": "Against seven measured couplings of Zn, Ga and O in crystalline oxides and hydroxides, r²SCAN's median miss was 20%, which misses our bar of 15%, LAK's 20% and HSE06's 18%. r²SCAN's were 20 to 26% too small at three Ga, 43% at the one Zn, and up to 17% too large at three O. With semicore potentials, which we tried afterwards, its median miss was 18%. We found none at In or H, or in a film.", "series": "Quadrupole couplings: single H atoms in oxygen vacancies in amorphous In–Ga–Zn oxide (In:Ga:Zn = 3:1:1)", "cell": {"name": "cell 3, site 71", "atoms_with_no_defect": "In42 Ga14 Zn14 O98", "side_Å": 13.0, "film's_density_g/cm³": 6.27}, "charge": "+1", "hydrogen_is": "H on metal", "metals_about_the_vacant_site_in_the_perfect_film": "In2GaZn", "atoms_within_4_Å_of_the_defect_or_described_below,_by_their_numbers_in_this_cell,_xyz_in_Å": "the vacant site: -0.41 -0.11 0.39; H 167: 0.00 0.00 0.00; Ga 48: -0.70 0.09 -1.43; In 30: 1.72 0.38 1.27; O 143: -2.18 -0.58 1.59; In 23: -1.47 1.27 2.14; Zn 60: -1.53 -2.29 1.17; O 102: 2.58 -0.60 -0.63; O 150: -0.90 2.61 0.60; O 108: -2.45 0.71 -1.37; O 96: 0.51 1.01 2.82; O 87: 0.39 1.01 -2.62; O 158: -0.94 -1.60 -2.17; O 112: 2.10 2.16 0.28; O 165: -0.12 -3.16 0.20; O 164: 1.71 -1.69 1.96; In 7: -3.75 -0.35 0.15; In 5: 2.11 -2.66 0.15; In 6: 2.93 1.29 -1.53; In 32: 0.62 3.52 -0.47; O 127: -3.59 1.66 0.90; O 81: -3.34 -2.44 0.03; In 1: -2.62 2.88 -0.53", "nuclei": [{"nucleus": "²H of atom 167", "is": "an H on metal", "neighbours_(and_how_many_O_each_metal_has)": "Ga at 1.59 Å (3 O), In at 2.17 Å (5 O); nearest O at 2.72 and 2.76 Å", "C_Q_MHz": {"r²SCAN": 0.082, "LAK": 0.085, "HSE06": 0.084}, "η": {"r²SCAN": 0.04, "LAK": 0.05, "HSE06": 0.04}}, {"nucleus": "¹⁷O of atom 108", "is": "the most changed O within 4 Å", "neighbours_(and_how_many_O_each_metal_has)": "Ga at 1.85 Å (3 O), Zn at 2.03 Å (5 O), In at 2.26 Å (6 O), In at 2.33 Å (5 O)", "from_the_defect_Å": 2.81, "in_the_perfect_film": "Ga at 1.84 Å (4 O), Zn at 1.97 Å (4 O), In at 2.21 Å (6 O)", "moved_from_there_Å": 0.33, "in_the_perfect_film_in_r²SCAN": {"C_Q_MHz": 4.42, "η": 0.81}, "C_Q_MHz": {"r²SCAN": -3.42, "LAK": -3.23, "HSE06": -3.52}, "η": {"r²SCAN": 0.58, "LAK": 0.6, "HSE06": 0.59}}, {"nucleus": "⁷¹Ga of atom 48", "is": "the nearest metal to an H on metal", "neighbours": "O at 1.85, 1.85 and 1.86 Å; H at 1.59 Å; nearest metal Ga at 3.22 Å", "from_the_defect_Å": 1.59, "in_the_perfect_film": "O at 1.84, 1.84, 1.87 and 1.89 Å; nearest metal Zn at 3.08 Å", "moved_from_there_Å": 0.23, "in_the_perfect_film_in_r²SCAN": {"C_Q_MHz": 14.1, "η": 0.61}, "C_Q_MHz": {"r²SCAN": 10.9, "LAK": 10.8, "HSE06": 11.1}, "η": {"r²SCAN": 0.52, "LAK": 0.52, "HSE06": 0.49}}], "other_atoms_within_4_Å": {"columns": "the atom (and its neighbours), its distance from the defect in Å, C_Q in MHz in the perfect film in r²SCAN, the same here in r²SCAN, LAK and HSE06, and η here in r²SCAN", "rows": ["In 30 (5 O and 1 H, was 6 O) 2.17 83 213 213 226 0.52", "O 143 (In2Zn, was In2GaZn) 2.18 -2.64 4.22 3.87 4.43 0.57", "In 23 (5 O, was 6 O) 2.47 99 138 137 146 0.57", "Zn 60 (4 O) 2.57 -30.4 -29.1 -29.5 -30.6 0.69", "O 102 (In4) 2.72 5.68 5.81 5.36 6.14 0.13", "O 150 (In3) 2.77 5.08 4.91 4.47 5.21 0.67", "O 96 (In3) 2.83 4.78 5.64 5.15 5.93 0.31", "O 87 (In2Ga) 2.83 4.02 3.70 3.38 3.95 0.69", "O 158 (InGa2) 2.85 5.07 5.21 4.84 5.46 0.43", "O 112 (In3Zn) 3.03 2.24 -2.43 -2.27 -2.56 0.20", "O 165 (In2Zn2) 3.07 2.14 -2.59 -2.45 -2.68 0.66", "O 164 (In4) 3.08 -1.92 -1.94 -1.87 -2.03 0.72", "In 7 (6 O) 3.35 -204 243 242 255 0.12", "In 5 (6 O) 3.40 -212 -251 -248 -263 0.65", "In 6 (5 O) 3.55 -198 188 187 198 0.84", "In 32 (5 O) 3.61 219 155 154 163 0.77", "O 127 (In4) 3.67 2.75 -2.96 -2.75 -3.15 0.37", "O 81 (In2GaZn) 3.76 -1.98 2.46 2.26 2.64 0.46", "In 1 (5 O) 3.83 183 -271 -269 -286 0.60"]}, "run_times": ["r²SCAN ground state, with core levels and field gradients, in VASP, 2 runs (168 atoms): 531 to 590 s each on 16 vCPUs (Intel Xeon).", "LAK ground state, with core levels and field gradients, in VASP (168 atoms): 848 s on 16 vCPUs (AMD EPYC).", "HSE06 ground state, with core levels and field gradients, in VASP (168 atoms): 4,258 s on 16 vCPUs (AMD EPYC)."]}